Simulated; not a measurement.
{"formula": "Ti2TaSe6", "space_group": "P-31m", "property": "one free layer's structure and bands, and the energy to peel it off the crystal", "method": {"name": "r²SCAN+rVV10", "program": "dft", "known_error": "In our tests its exfoliation energies lay within the wide scatter of measurements for three crystals and 35% under the one measurement for a fourth, and of gapless layers only graphene has been compared, whose work function it put 0.3 eV too low."}, "notes": ["The layer's values leave out spin–orbit coupling.", "The shortest contact between the crystal's layers is Se–Se.", "The layer was relaxed with about 14 Å of vacuum between its images, keeping its symmetry, and wasn't tested for distortions or unstable vibrations. Its cell is converged to about 0.3% by its stress, with any steps made between relaxations in fixed cells.", "The space group and the ground state are the bulk crystal's, as are the sizes of the errors in the later notes, though their warnings about the method hold for the layer too."], "caution": "The crystal's structure or ground state is in some doubt; see the notes after the results.", "structure": {"free_layer": {"layer_group_in_its_standard_setting": "p-31m", "cell": {"a": 6.11, "b": 6.11, "gamma": 120.0}, "columns": ["element", "x", "y", "height_Å"], "atoms": [["Ti", 0.3333, 0.6667, 0.0], ["Ti", 0.6667, 0.3333, 0.0], ["Ta", 0.0, 0.0, 0.0], ["Se", 0.0, 0.3356, -1.56], ["Se", 0.3356, 0.0, -1.56], ["Se", 0.6644, 0.6644, -1.56], ["Se", 0.0, 0.6644, 1.56], ["Se", 0.3356, 0.3356, 1.56], ["Se", 0.6644, 0.0, 1.56]], "relaxed_in": "r²SCAN+rVV10"}, "bulk_crystal": {"cell": {"a": 6.11, "c": 6.159}, "sites": [["Ti", "2c", "1/3", "2/3", 0], ["Ta", "1a", 0, 0, 0], ["Se", "6k", 0.3353, 0, 0.2532]], "relaxed_in": "r²SCAN+rVV10", "starting_structure": "a guess, made by putting other elements into another crystal's structure, and relaxing or resizing it with learned potentials"}}, "values": {"exfoliation_energy_meV_per_Å2": 22.6, "exfoliation_energy_meV_per_atom": 81, "layer_band_gap_eV": 0.0, "layer_states_at_fermi_level_per_eV_per_atom": 0.42, "layer_work_function_eV": 5.17, "layer_magnetic_order": "none", "layer_thickness_between_outermost_nuclei_Å": 3.12, "layer_strain_when_freed_percent": 0.0, "layer_spacing_in_the_crystal_Å": 6.16, "shortest_contact_between_layers_Å": 3.65}, "ground_state": {"method": "r²SCAN+rVV10", "program": "dft", "energy_above_hull_meV_per_atom": 0, "magnetic_order": "none"}, "notes_on_the_results": {"notes": ["The remaining notes are on the crystal's structure and ground state.", "Learned potentials relaxed some other structures of this formula and put them higher, and DFT didn't calculate them, so one may still be lower."]}, "run_times": {"this_property": ["r²SCAN+rVV10 single point, 8 runs (9 atoms): from 9 s (81 k-points, spin-polarised, cell with vacuum) to 30 s (891 k-points) on 16 vCPUs (AMD EPYC), summing to 2.2 min.", "r²SCAN+rVV10 single point, 2 runs (9 atoms, 81 k-points, cell with vacuum): 16 to 18 s each on 4 vCPUs (AMD EPYC).", "r²SCAN+rVV10 relaxation in a fixed cell (9 atoms, 81 k-points, cell with vacuum, 4 steps): 9 s on 16 vCPUs (AMD EPYC).", "r²SCAN+rVV10 single point with band energies (9 atoms, 81 k-points, bands at 68 k-points, cell with vacuum): 19 s on 16 vCPUs (AMD EPYC).", "Together these used 45 vCPU-minutes."]}}